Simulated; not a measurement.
{"formula": "Ta3N5", "space_group": "Cmcm", "property": "point defect", "of": {"defect": "Pm on Ta's site", "site": ["Ta", "4c", 0, 0.1968, 0.25]}, "method": {"name": "HSE06 supercell at one k-point, with the atoms relaxed from where r²SCAN left them after a search in PBEsol, and corrected for its size, with r²SCAN's changes of energy in a larger supercell of 160 atoms, with the 4f electrons of Pm held in the core, as many as Pm³⁺ has", "program": "VASP 6.6.1, with our DFT code for the band gap and the permittivities, and pydefect 0.10.1 for the correction", "known_error": "This sort of defect wasn't checked systematically, but donors' levels deeper than 0.1 eV were 0.3 eV from measured ones on average, and anion vacancies' 0.5 eV; any level at which the 4f shell of Pm gains or loses an electron is missing, and so is any charge that needs one; those tests had no larger supercell and no relaxation in the hybrid."}, "notes": ["The 4f electrons of Pm are held in the core, so any band edge, level or trapping that they would bring is left out.", "The remaining notes are on the crystal's structure and ground state.", "The gap in r²SCAN is typically 20 to 30% too narrow, by our tests."], "caution": "Some of these results are doubtful; see the notes after them.", "structure": {"cell": {"a": 3.873, "b": 10.26, "c": 10.296}, "sites": [["Ta", "4c", 0, 0.1968, 0.25], ["Ta", "8f", 0, 0.1334, 0.56], ["N", "4c", 0, 0.7631, 0.25], ["N", "8f", 0, 0.047, 0.1188], ["N", "8f", 0, 0.3079, 0.0741]], "relaxed_in": "r²SCAN", "starting_structure": "a measured one from the Crystallography Open Database"}, "values": {"host_band_gap_eV": 2.24, "stable_charges": null, "transition_levels": [{"charges": "+2/+1", "above_valence_band_eV": null, "below_conduction_band_eV": null}, {"charges": "+1/-2", "above_valence_band_eV": null, "below_conduction_band_eV": null}]}, "ground_state": {"method": "r²SCAN", "program": "our DFT code", "energy_above_hull_meV_per_atom": 0, "magnetic_order": "none"}, "notes_on_the_results": {"notes": ["Charges from +2 to −2 were calculated, in a supercell of 80 atoms whose images lie 10.3 Å apart. There, at one mean-value k-point, away from Γ, VASP relaxed 40 defect structures with PBEsol, and then, with r²SCAN, the best at each charge that the defect held. A relaxation stops, often at its first step in the second functional, once it is predicted to gain under 4 meV more in the first or 8 meV in the second, and that gain is counted. One that runs out of steps may have up to 50 meV left. The size correction (after Kumagai and Oba) uses a static permittivity of 33 to 56 by axis. Each of two sites of Ta had its own search through the charges. The numbers here are for the site Ta1, on which the defect costs least in PBEsol at a charge of −2.", "VASP then relaxed the perfect cell and four of the defect's structures in HSE06, on the same lattice. The perfect cell's atoms moved by up to 0.01 Å, which gained 0.02 eV, and the defect's structures were given the same moves beforehand. The valence-band top is the perfect cell's highest level, moved by r²SCAN's step from its k-point to the true top, and the gap of 2.2 eV is HSE06's by our DFT code. These values leave out spin–orbit coupling, which hardly changes the ground state's gap.", "The study in r²SCAN has these doubts. The closed shell at a charge of 0 came out unstable beside a stable open one, from whose structure it wasn't started. So a lower form or spin of it may have been missed, and its energy and levels aren't settled. That charge may be the lowest in mid-gap, so the energy there isn't settled. A charge of −1 may be stable too, since there is only a bound on its energy. The hybrid started only from its structures, so a level beside a charge of 0 isn't settled here either.", "With r²SCAN, VASP also relaxed the states that are stable or nearly so in a larger supercell, of 160 atoms whose images lie 12.9 Å apart, and corrected them likewise. That changed their energies by +0.63 eV at +2, +0.53 eV at +1, +0.40 eV at 0 and −0.07 eV at −2. HSE06 wasn't run in that cell, and its energies at those charges are given the same changes. A still larger cell might move a level by up to as much again, either way.", "As the Fermi level rises through the gap, the defect's charge seems to go from +2 to +1, then −2. (+2/+1) isn't settled, and came out 0.96 eV above the valence-band top and 1.28 eV below the conduction-band bottom. (+1/−2) isn't settled: at a charge of −1, its hole might trap itself in so polar a crystal, and no distortion that would trap it was calculated. Whatever that state's energy, the charges 0 and −2 cross 0.91 eV above the valence-band top and 1.33 eV below the conduction-band bottom. The charge of +1 may not be stable at all, since the state at a charge of −1 may lie lower.", "Counting from the valence-band top, the study from r²SCAN's energies, in the same gap, has (+2/+1) at 0.82 eV; (+1/−2) unsettled at 0.94 eV. Not all of that study's levels are settled.", "At a charge of −2, it has 6 N at 2.22 to 2.36 Å, where Ta had 6 N at 2.05 to 2.13 Å. At a charge of +1, with one unpaired electron and 79% of the atoms' spin on two N, it has 6 N at 2.32 to 2.43 Å, where Ta had 6 N at 2.05 to 2.13 Å, and lies 0.3 Å off the site, and 2 N atoms have moved 0.7 Å away from the defect's site. At a charge of +2, it has 6 N at 2.32 to 2.45 Å, where Ta had 6 N at 2.05 to 2.13 Å, and lies 0.3 Å off the site, and 2 N atoms have moved 0.8 Å away from the defect's site.", "The defect's own relaxation in HSE06 gained 0.07 eV at +2, 0.06 eV at +1, 0.02 eV at 0 and 0.01 eV at −2.", "The following capture's numbers are only for information, and aren't settled, since its level isn't. At a charge of +2 the defect can capture an electron from the conduction-band bottom, which frees 1.28 eV. The atoms then move, by 2.6 amu^½ Å in mass-weighted distance, and give 0.80 eV to phonons, so the emission peaks at 0.48 eV. Of that relaxation, 0.13 eV is the correction for the cell's size, mostly for the ions' polarisation beyond it. The motion and its forces are only those within the cell. By the forces that set off that motion, the phonons' mean energy is 111 meV, and so the Huang–Rhys factor is 7.2. That makes the band 0.70 eV wide at half its height in the cold, and 0.71 eV at 300 K. The two states' parabolas cross 0.07 eV up, which is the classical barrier to capture without light. Any error in HSE06's gap passes into these energies.", "The levels on the other site are only for information, and are from r²SCAN's energies in the first supercell, counted from HSE06's valence-band top. On Ta2 it costs 0.31 eV more in mid-gap, and has (0/−2) at 1.08 eV.", "These further numbers aren't settled. By HSE06's own states, at +2, +1, 0 and −2, (+1/−2) lies 1.06 eV above the valence-band top.", "This Pm has no valence electron left to give once the defect's charge is −2, so at +2 the further holes are on the host's atoms, some of which may have formed a new bond. At a charge of +2 and +1 the larger supercell changed the energy by far more than is usual, so the two cells may have relaxed to different structures, and the energies and levels there are less sure. Only the nearest neighbours are listed, so longer bonds may be left out. An element's sites are numbered in the order in which the structure lists them."]}, "run_times": {"this_property": ["Our DFT code, r²SCAN single point (16 atoms, 48 k-points): 7 s on 4 vCPUs (AMD EPYC).", "Our DFT code, HSE06 single point with band energies (16 atoms, 81 k-points, bands at 10 k-points): 2.4 min on 16 vCPUs (AMD EPYC).", "Our DFT code, r²SCAN single point with band energies (16 atoms, 96 k-points, bands at 4 k-points): 10 s on 4 vCPUs (AMD EPYC).", "Our DFT code, r²SCAN DFPT Γ-point phonons, permittivity and Born charges with their ground state (16 atoms, 80 k-points, further k-points of its own for the field's response): 58 s on 16 vCPUs (Intel Xeon).", "pydefect, finite-size charge corrections, 41 runs: 2 to 5 s each on 4 vCPUs, summing to 1.8 min.", "Its runs, timed or not, include those on the perfect crystal, and the semilocal search for the defect's structures."]}}